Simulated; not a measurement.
{"formula": "KDy2Cl7", "space_group": "P2_1/c", "property": "phonon spectrum", "method": {"name": "harmonic phonons by finite displacements in r²SCAN+rVV10", "program": "Our DFT code for the forces and phonopy 4.13 for the interpolation, with our own scripts for the force constants and sums", "known_error": "In our tests of r²SCAN on insulators without moments, the highest optical frequency at Γ, without any longitudinal shift, was typically 1.3% from the measured one (91 crystals) and the entropy at 298 K 1.2% (62), with nine in ten within about 6 and 4%, but one soft polar mode was 30% too low."}, "notes": ["The force constants are from frozen waves at 8 distinct wavevectors, on a superlattice that is at least 13 Å across.", "The LO–TO splitting is from Born charges and ε∞ found by perturbation theory in our DFT code with r²SCAN.", "The optical frequencies at Γ are without the shift of the longitudinal modes.", "The sums over the modes are given whether or not the crystal survives to each temperature, and leave out anharmonicity and thermal expansion.", "The sums also lack the part of the 4f electrons that are held in the core.", "An instability between the calculated wavevectors could be missed, as could a weak one to a uniform strain.", "The Debye temperature is that of a Debye spectrum with the same mean frequency, and can lie far from the usual one, which rests on the sound waves.", "The dispersion's lines are in the reciprocal axes of the conventional cell, and run from Γ up to the wave that doubles the primitive cell. A point with * is interpolated, which is least sure for the lowest branches, and can make a real mode imaginary. At ζ = 0 the longitudinal modes have their shift for that direction. Only the lowest and the highest modes are listed, and … stands for the rest.", "Wavevectors q are in the reciprocal axes of the conventional cell.", "Our tests of these vibrations against measurement had no crystal with a partly filled 4f shell in the core.", "The remaining notes are on the crystal's structure and ground state.", "Dy is calculated as trivalent, with its 4f electrons held in the core, so their moment and levels are left out. Its PAW file is pslibrary's, regenerated with an added f projector that was set by agreement with VASP.", "The gap in r²SCAN+rVV10 is usually too narrow, but the 4f levels that are left out, above all Pr's and Tb's, can really lie inside a wide gap, and make the real one narrower still."], "caution": "Some of these results are doubtful; see the notes after them.", "structure": {"cell": {"a": 6.82, "b": 12.525, "c": 12.459, "beta": 90.4}, "sites": [["K", "4e", 0.3018, 0.2089, 0.4591], ["Dy", "4e", 0.2097, 0.6614, 0.7532], ["Dy", "4e", 0.2872, 0.5363, 0.2626], ["Cl", "4e", 0.0153, 0.6713, 0.3349], ["Cl", "4e", 0.0627, 0.067, 0.6217], ["Cl", "4e", 0.0605, 0.0918, 0.8852], ["Cl", "4e", 0.2357, 0.6844, 0.0994], ["Cl", "4e", 0.4222, 0.5223, 0.8716], ["Cl", "4e", 0.4556, 0.5707, 0.6132], ["Cl", "4e", 0.5072, 0.7085, 0.3197]], "relaxed_in": "r²SCAN+rVV10", "starting_structure": "a measured one from the Crystallography Open Database"}, "values": {"has_imaginary_modes": null, "highest_frequency_cm-1": 281, "optical_frequencies_at_gamma_cm-1": [16, 21, 22, 25, 31, 32, 37, 38, 41, 45, 46, 48, 52, 53, 57, 57, 63, 67, 69, 70, 75, 75, 77, 79, 80, 80, 83, 88, 89, 93, 94, 95, 95, 101, 106, 108, 108, 110, 110, 112, 116, 117, 118, 120, 120, 123, 127, 127, 130, 130, 132, 135, 138, 142, 144, 150, 150, 151, 152, 156, 158, 171, 174, 175, 175, 175, 177, 180, 181, 184, 186, 192, 192, 197, 198, 199, 199, 202, 202, 204, 205, 208, 210, 210, 215, 220, 220, 221, 221, 222, 227, 228, 229, 234, 234, 238, 239, 241, 242, 244, 245, 248, 249, 251, 253, 253, 256, 257, 265, 269, 270, 271, 271, 276, 277, 279, 279], "highest_longitudinal_frequency_at_gamma_cm-1": 281, "frequencies_at_zone_boundary_cm-1": {"q = (0, 0, 1/2)": [8, 8, 17, 17, 26, 26, 31, 31, 34, 34, 36, 36, 44, 44, 48, 48, 58, 58, 59, 59, 70, 70, 73, 73, 75, 75, 78, 78, 83, 83, 90, 90, 92, 92, 96, 96, 106, 106, 108, 108, 110, 110, 114, 114, 116, 116, 123, 123, 126, 126, 127, 127, 132, 132, 136, 136, 143, 143, 151, 151, 151, 151, 158, 158, 174, 174, 175, 175, 177, 177, 180, 180, 186, 186, 190, 190, 198, 198, 199, 199, 202, 202, 204, 204, 209, 209, 213, 213, 221, 221, 221, 221, 223, 223, 227, 227, 237, 237, 243, 243, 245, 245, 247, 247, 249, 249, 254, 254, 256, 256, 264, 264, 270, 270, 271, 271, 276, 276, 280, 280], "q = (0, 1/2, 0)": [18, 18, 20, 20, 22, 22, 33, 33, 34, 34, 39, 39, 52, 52, 53, 53, 57, 57, 59, 59, 64, 64, 70, 70, 74, 74, 79, 79, 80, 80, 87, 87, 89, 89, 92, 92, 100, 100, 106, 106, 114, 114, 117, 117, 120, 120, 121, 121, 124, 124, 129, 129, 132, 132, 135, 135, 147, 147, 148, 148, 156, 156, 162, 162, 173, 173, 177, 177, 179, 179, 182, 182, 185, 185, 193, 193, 196, 196, 201, 201, 204, 204, 207, 207, 208, 208, 213, 213, 221, 221, 222, 222, 226, 226, 228, 228, 238, 238, 241, 241, 242, 242, 248, 248, 249, 249, 255, 255, 257, 257, 260, 260, 269, 269, 271, 271, 277, 277, 280, 280], "q = (0, 1/2, 1/2)": [19, 19, 24, 24, 26, 26, 28, 28, 33, 33, 37, 37, 53, 53, 55, 55, 57, 57, 57, 57, 67, 67, 68, 68, 74, 74, 76, 76, 82, 82, 87, 87, 89, 89, 92, 92, 101, 101, 104, 104, 115, 115, 116, 116, 119, 119, 123, 123, 124, 124, 129, 129, 134, 134, 134, 134, 148, 148, 148, 148, 157, 157, 159, 159, 175, 175, 177, 177, 180, 180, 180, 180, 186, 186, 190, 190, 197, 197, 199, 199, 204, 204, 206, 206, 210, 210, 211, 211, 222, 222, 222, 222, 226, 226, 227, 227, 240, 240, 240, 240, 244, 244, 247, 247, 249, 249, 255, 255, 256, 256, 260, 260, 270, 270, 270, 270, 276, 276, 280, 280], "q = (1/2, 0, 0)": [26, 27, 34, 40, 42, 43, 44, 46, 48, 50, 50, 54, 55, 57, 61, 64, 64, 67, 68, 68, 70, 71, 71, 76, 77, 78, 78, 83, 84, 85, 86, 88, 91, 92, 92, 103, 106, 106, 108, 112, 112, 115, 117, 119, 119, 120, 123, 123, 125, 127, 128, 130, 132, 133, 134, 137, 139, 141, 141, 142, 159, 160, 161, 161, 166, 167, 169, 169, 187, 188, 188, 190, 191, 193, 195, 195, 196, 200, 202, 202, 208, 209, 210, 211, 213, 216, 217, 218, 218, 221, 223, 225, 225, 230, 233, 233, 234, 236, 238, 240, 240, 243, 244, 247, 248, 249, 250, 251, 252, 257, 258, 261, 262, 264, 265, 265, 266, 270, 272, 275], "q = (1/2, 1/2, 0)": [27, 27, 28, 28, 38, 38, 40, 40, 49, 49, 53, 53, 60, 60, 63, 63, 68, 68, 72, 72, 73, 73, 75, 75, 78, 78, 83, 83, 84, 84, 89, 89, 92, 92, 93, 93, 106, 106, 107, 107, 112, 112, 116, 116, 118, 118, 122, 122, 123, 123, 128, 128, 135, 135, 137, 137, 140, 140, 146, 146, 159, 159, 161, 161, 170, 170, 171, 171, 184, 184, 186, 186, 192, 192, 193, 193, 198, 198, 202, 202, 205, 205, 211, 211, 214, 214, 220, 220, 223, 223, 227, 227, 228, 228, 230, 230, 236, 236, 238, 238, 240, 240, 246, 246, 248, 248, 250, 250, 256, 256, 258, 258, 264, 264, 264, 264, 266, 266, 274, 274], "q = (1/2, 0, 1/2)": [29, 29, 34, 34, 42, 42, 46, 46, 49, 49, 52, 52, 58, 58, 61, 61, 65, 65, 68, 68, 72, 72, 76, 76, 78, 78, 79, 79, 82, 82, 85, 85, 92, 92, 99, 99, 105, 105, 111, 111, 115, 115, 117, 117, 120, 120, 122, 122, 126, 126, 130, 130, 132, 132, 136, 136, 140, 140, 142, 142, 160, 160, 160, 160, 167, 167, 169, 169, 188, 188, 190, 190, 193, 193, 195, 195, 200, 200, 203, 203, 208, 208, 211, 211, 215, 215, 217, 217, 218, 218, 221, 221, 224, 224, 231, 231, 233, 233, 239, 239, 246, 246, 249, 249, 250, 250, 252, 252, 253, 253, 259, 259, 263, 263, 266, 266, 268, 268, 269, 269], "q = (1/2, 1/2, 1/2)": [30, 30, 31, 31, 34, 34, 39, 39, 50, 50, 53, 53, 60, 60, 61, 61, 70, 70, 72, 72, 75, 75, 76, 76, 78, 78, 81, 81, 85, 85, 87, 87, 94, 94, 95, 95, 103, 103, 108, 108, 112, 112, 117, 117, 118, 118, 122, 122, 127, 127, 127, 127, 135, 135, 137, 137, 140, 140, 145, 145, 159, 159, 160, 160, 170, 170, 171, 171, 184, 184, 187, 187, 192, 192, 194, 194, 201, 201, 202, 202, 206, 206, 208, 208, 217, 217, 218, 218, 220, 220, 223, 223, 227, 227, 227, 227, 236, 236, 237, 237, 247, 247, 248, 248, 251, 251, 251, 251, 254, 254, 256, 256, 264, 264, 265, 265, 268, 268, 270, 270]}, "dispersion_cm-1": {"(ζ, 0, 0)": {"ζ = 0": [0, 0, 0, 16, 21, 22, 25, 31, 35, 37, 38, 41, 45, 46, 48, 52, 53, "…", 274, 276, 277, 279, 279], "ζ = 1/4*": [10, 22, 30, 36, 38, 40, 40, 42, 42, 43, 46, 48, 48, 52, 54, 57, "…", 272, 273, 273, 274, 276], "ζ = 1/2": [26, 27, 34, 40, 42, 43, 44, 46, 47, 49, 50, 54, 55, 57, 61, "…", 265, 266, 270, 272, 275]}, "(0, ζ, 0)": {"ζ = 0": [0, 0, 0, 16, 21, 22, 26, 32, 32, 37, 38, 41, 45, 46, 48, 52, 53, "…", 271, 277, 279, 279, 281], "ζ = 1/4*": [9, 11, 19, 20, 23, 29, 30, 32, 33, 36, 37, 38, 42, 43, 53, "…", 271, 277, 278, 279, 281], "ζ = 1/2": [18, 18, 20, 20, 22, 22, 33, 33, 35, 35, 39, 39, 52, 52, 53, 53, 57, 57, 59, 59, 64, 64, 70, 70, 74, 74, 79, 79, 80, 80, "…", 260, 260, 269, 269, 271, 271, 277, 277, 280, 280]}, "(0, 0, ζ)": {"ζ = 0": [0, 0, 0, 16, 21, 22, 25, 31, 35, 37, 38, 41, 45, 46, 48, 52, 55, "…", 271, 276, 277, 279, 280], "ζ = 1/4*": [4, 7, 15, 15, 21, 24, 27, 31, 34, 36, 37, 41, 44, 46, 47, "…", 271, 276, 276, 279, 280], "ζ = 1/2": [8, 8, 17, 17, 26, 26, 31, 31, 34, 34, 36, 36, 44, 44, 48, 48, 58, 58, 59, 59, 70, 70, 73, 73, 75, 75, 78, 78, 83, 83, "…", 264, 264, 270, 270, 271, 271, 276, 276, 279, 279]}}, "density_of_states": {"bin_width_cm-1": 20, "percent_of_modes": [1, 6, 7, 9, 7, 8, 9, 5, 5, 8, 9, 9, 10, 7, 0]}, "mean_frequency_cm-1": 153, "mean_frequency_by_element_cm-1": {"K": 92, "Dy": 112, "Cl": 174}, "debye_temperature_of_the_mean_frequency_K": 294, "widest_gap_cm-1": 0, "zero_point_energy_meV_per_atom": 28.5, "vibrational_free_energy_meV_per_atom": {"50 K": 27, "100 K": 22, "200 K": 0, "298 K": -34, "600 K": -180, "1000 K": -433}, "vibrational_entropy_J_per_K_mol_atoms": {"50 K": 5.8, "100 K": 14.5, "200 K": 28.2, "298 K": 37.3, "600 K": 54.3, "1000 K": 66.9}, "isochoric_heat_capacity_J_per_K_mol_atoms": {"50 K": 8.7, "100 K": 16.6, "200 K": 22.1, "298 K": 23.6, "600 K": 24.6, "1000 K": 24.8}, "isochoric_specific_heat_at_298_K_J_per_g_K": 0.385, "mean_on_site_force_constant_N_per_m": {"K": 22, "Dy": 166, "Cl": 74}, "rms_displacement_along_one_axis_at_298_K_Å": null, "rms_displacement_along_one_axis_at_0_K_Å": null, "rms_displacement_by_axis_at_298_K_Å": null}, "ground_state": {"method": "r²SCAN+rVV10", "program": "our DFT code", "energy_above_hull_meV_per_atom": 0, "magnetic_order_without_4f_moments": "none"}, "notes_on_the_results": {"notes": ["The mode of 8 cm⁻¹ at q = (0, 0, 1/2) is within the calculation's noise of zero, and so might be imaginary.", "The zone's boundary is listed only where a wave doubles the cell. The softest mode there has 53% of its kinetic energy on Dy and 42% on Cl.", "The spectrum has no gap wider than 6 cm⁻¹.", "A mode at Γ or on the zone's boundary is too soft, beside the calculation's noise, to be sure of its frequency or that it's real, so the displacements are unsettled and may be far off, and the sums at 50 to 200 K are less sure than the rest.", "The remaining notes are on the crystal's structure and ground state.", "The crystal's relaxation moved far from the starting structure."]}, "run_times": {"this_property": ["Our DFT code, r²SCAN+rVV10 single point, 273 runs: from 19 s (40 atoms, 16 k-points) to 2.2 min (80 atoms, 8 k-points) on 16 vCPUs (Intel Xeon), summing to 4.8 h.", "Our DFT code, r²SCAN DFPT permittivity and Born charges with their ground state (40 atoms, 8 k-points, 48-point k-mesh for the field's response in a reduced basis): 13 min on 16 vCPUs (Intel Xeon).", "phonopy, phonon spectrum and thermal properties from given force constants (40 atoms): 27 s on 4 vCPUs (Intel Xeon).", "phonopy, phonon density of states from given force constants (40 atoms): 3 s on 4 vCPUs (Intel Xeon).", "phonopy, phonon dispersion from given force constants (40 atoms): 3 s on 4 vCPUs (Intel Xeon).", "Together these used 81 vCPU-hours."]}}